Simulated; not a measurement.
{"formula": "C24H22I6S6", "space_group": "P-1", "property": "refractive index and optical absorption", "method": {"name": "r²SCAN+rVV10 by independent particles, moved to HSE06's gap, without excitons, local fields, phonons or spin–orbit coupling", "program": "dft", "known_error": "In our tests on three crystals of molecules or rare-gas atoms the refractive index was 6 to 9% too high, partly because their relaxed cells are denser than the measured ones."}, "notes": ["Local fields, which are strong in a molecule or a molecular ion, would lower the index most along its bonds, and can halve the birefringence. If p, d or f levels of I form a band edge, spin–orbit coupling mixes them, which can brighten a weak or forbidden transition, though not one that parity forbids, and can shrink the spread between polarisations.", "The onsets rest on HSE06's gap, which is too narrow in such crystals, and leave out excitons, which lower a real edge and so take back much of that error, or reverse it. In our two tests, that gap lay 0.3 and 0.4 eV above the measured edge of absorption.", "Coordinates of k are in the reciprocal axes of the conventional cell.", "The remaining notes are on the crystal's structure and ground state.", "With spin–orbit coupling a gap in r²SCAN+rVV10 is usually too narrow, so it needn't be nearer the real one than the gap without."], "caution": "Some of these results are doubtful; see the notes after them.", "structure": {"cell": {"a": 7.555, "b": 10.783, "c": 11.995, "alpha": 103.02, "beta": 103.76, "gamma": 106.18}, "sites": [["C", "2i", 0.02, 0.1151, 0.194], ["C", "2i", 0.0306, 0.8983, 0.7041], ["C", "2i", 0.0442, 0.0645, 0.4982], ["C", "2i", 0.0993, 0.0852, 0.3909], ["C", "2i", 0.0944, 0.1867, 0.5942], ["C", "2i", 0.1422, 0.3381, 1.0023], ["C", "2i", 0.1778, 0.378, 0.7894], ["C", "2i", 0.2005, 0.113, 0.1873], ["C", "2i", 0.2403, 0.4415, 0.7107], ["C", "2i", 0.283, 0.0876, 0.3855], ["C", "2i", 0.3326, 0.1011, 0.2836], ["C", "2i", 0.3365, 0.5905, 0.7398], ["H", "2i", -0.0121, 0.2761, 0.9619], ["H", "2i", 0.0831, 0.8745, 0.8803], ["H", "2i", 0.1728, 0.9, 0.6995], ["H", "2i", 0.1717, 0.3915, 0.0973], ["H", "2i", 0.2336, 0.2763, 0.994], ["H", "2i", 0.2394, 0.1203, 0.107], ["H", "2i", 0.2302, 0.6411, 0.7452], ["H", "2i", 0.3849, 0.0778, 0.4608], ["H", "2i", 0.4493, 0.6311, 0.8282], ["H", "2i", 0.4017, 0.6148, 0.672], ["H", "2i", 0.4735, 0.1007, 0.2782], ["S", "2i", 0.0689, 0.2039, 0.7343], ["S", "2i", 0.2013, 0.3362, 0.572], ["S", "2i", 0.2061, 0.4701, 0.9342], ["I", "2i", 0.2664, 0.5574, 0.3864], ["I", "2i", 0.374, 0.7215, 0.2299], ["I", "2i", 0.4687, 0.8663, 0.0618]], "relaxed_in": "r²SCAN+rVV10", "starting_structure": "a measured one from the Crystallography Open Database"}, "values": {"refractive_index_at_long_wavelengths": 2.39, "electronic_permittivity": 5.88, "refractive_index_at_589_nm": 1.81, "refractive_index_at_589_nm_by_polarisation": {"at 49° from b": 0.25, "at 14° from a": 1.66, "at 28° from c": 3.54}, "birefringence_at_long_wavelengths": 0.968, "birefringence_at_589_nm": 3.29, "abbe_number": null, "onset_of_direct_absorption_at_1_per_μm_eV": 1.47, "onset_above_band_gap_eV": 0.02, "onset_of_direct_absorption_at_10_per_μm_eV": 1.51, "direct_absorption_at_589_nm_per_μm": 11, "efficiency_of_an_ideal_solar_cell_0.5_μm_thick_by_direct_absorption_percent": 31.9}, "ground_state": {"method": "r²SCAN+rVV10", "program": "dft", "energy_above_hull_meV_per_atom": 130, "magnetic_order": "none"}, "notes_on_the_results": {"notes": ["Every transition is moved up by 0.40 eV, which makes the least direct gap 1.47 eV, as in HSE06. The band gap in HSE06 is 1.44 eV, and without phonons nothing is absorbed between the two.", "The transition across r²SCAN+rVV10's least direct gap, at a point near k = (0.18, 0.22, −0.26), is weak: its Kane energy 2|p|²/m is 0.59 eV, as a mean over polarisations. The first transition at that point whose mean Kane energy is 1 eV or more lies 1.12 eV higher. But absorption is strong just above that gap, so the transition across the least direct gap doesn't describe the edge.", "Some polarisation reaches 1 per μm at 1.47 eV, and at 1.61 eV all of them do, a spread of 0.14 eV. The first polarisation lies at 41° from b and the last at 48° from a, 88° apart.", "Up to 8 eV, the mean ε₂, smoothed by 0.1 eV, has 7 peaks, of which the lowest in energy and the most prominent are 7.7 at 1.6 eV, 9.4 at 2.5 eV, 2.5 at 4.4 eV and 3.2 at 5.8 eV.", "Light of 589 nm lies above the direct gap, so the index there is the real part of a complex one, which we haven't tested and which can change fast with the wavelength. The mean index rises by 0.8255 from 656 to 486 nm, for an Abbe number of 1.0, which doesn't count, since the crystal absorbs at or near those wavelengths.", "The mean indices, the absorption, its onsets and the efficiency are from n and k averaged over the three principal polarisations, whose permittivities are the eigenvalues of the complex tensor. The electronic permittivity is the mean of those eigenvalues in the static limit, and so needn't be the mean index squared. At 589 nm the three polarisations have indices of 0.25, 1.66 and 3.54, and coefficients 4πk/λ of 30, 1.3 and 1.5 per μm. The onsets that are given for single polarisations are for linear ones, which needn't be these. Where the polarisations differ much, a real film or powder can be far from their mean, depending on its grains' size and orientation. For the first polarisation, ε₁ is negative, and a flat face would reflect 72% of the light, so the coefficient says how fast light dies away inside the crystal, and not how much of a beam is absorbed. Strong transitions at lower photon energies push at least one polarisation's ε₁ near or below zero there. Local fields and those transitions' lifetimes would move and weaken that resonance, so the values at this wavelength are only rough.", "Sunlight (AM1.5G) offers 31.1 mA/cm² above the band gap of 1.44 eV, of which a film 500 nm thick on a mirror, with no reflection at its front, absorbs 30.2. With only the radiative loss of a perfect absorber with that gap, a film's efficiency would be 31.9%.", "Spin–orbit coupling, which is left out, narrows the least direct gap by 0.12 eV, and may move the onsets by as much.", "The remaining notes are on the crystal's structure and ground state.", "In our tests on crystals of molecules, so narrow a gap in r²SCAN+rVV10 was typically 25 to 40% narrower than HSE06's, which may itself be too narrow."]}, "run_times": {"this_property": ["HSE06 single point with band energies (58 atoms, 8 k-points, bands at 7 k-points): 93 s on 32 vCPUs (Intel Xeon).", "r²SCAN+rVV10 single point with independent-particle optics (58 atoms, 24 k-points, 12-point k-mesh for the optics, 308 bands, k·p interpolation between the k-points): 35 s on 16 vCPUs (AMD EPYC).", "r²SCAN+rVV10 single point with independent-particle optics (58 atoms, 24 k-points, 1 k-point for the optics, 75 empty bands): 70 s on 16 vCPUs (Intel Xeon).", "Together these used 78 vCPU-minutes."]}}